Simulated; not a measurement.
{"formula": "Sr2Sb2O2Se3", "space_group": "C2/m", "property": "point defect", "of": {"defect": "Te on Sb's site"}, "method": {"name": "HSE06 supercell at one k-point, with the atoms held where r²SCAN left them after a search in PBEsol, and corrected for its size", "program": "VASP 6.6.1, with our DFT code for the band gap and the permittivities, our DFT code for the step to the valence-band top, and pydefect 0.10.1 for the correction", "known_error": "Twenty donors' levels were 0.13 eV from measured ones on average, but the eight deeper than 0.1 eV were 0.3 off and the worst 1.2. Any check of this hybrid's levels against measurement, here or in the notes, used r²SCAN's step from the supercell's highest filled level to the valence-band top. None was repeated with the hybrid's own step, which is used here. That step is calculated in our DFT code, and is taken to be the same in VASP."}, "notes": ["Charges from +1 to −1 were calculated, in a supercell of 54 atoms whose images lie 10.1 Å apart. There, at one mean-value k-point, away from Γ, VASP relaxed ten defect structures with PBEsol, and then, with r²SCAN, the best at each charge that the defect held. A relaxation stops, often at its first step in the second functional, once it is predicted to gain under 4 meV more in the first or 8 meV in the second, and that gain is counted. One that runs out of steps may have up to 50 meV left. The size correction (after Kumagai and Oba) uses a static permittivity taken as 9 to over 200 by axis. In our DFT code's perturbation theory with r²SCAN a polar vibration is imaginary, at 20i cm⁻¹, so the crystal has no static permittivity of its own, and that vibration is taken as real and very soft.", "Only the nearest neighbours are listed, so longer bonds may be left out.", "The remaining notes are on the crystal's structure and ground state.", "A measured crystal that otherwise matches it is reported with a distortion to a lower symmetry, which the calculated one lacks."], "caution": "Some of these results are doubtful; see the notes after them.", "structure": {"cell": {"a": 13.393, "b": 4.036, "c": 9.559, "beta": 123.41}, "sites": [["Sr", "4i", 0.1022, 0, 0.3938], ["Sb", "4i", 0.3082, 0, 0.8553], ["O", "4i", 0.3137, 0, 0.6547], ["Se", "2a", 0, 0, 0], ["Se", "4i", 0.3686, 0, 0.2966]], "relaxed_in": "r²SCAN", "starting_structure": "a measured one from the Crystallography Open Database"}, "values": {"host_band_gap_eV": 1.16, "stable_charges": [1, -1], "transition_levels": [{"charges": "+1/-1", "above_valence_band_eV": 0.4, "below_conduction_band_eV": 0.76}]}, "ground_state": {"method": "r²SCAN", "program": "our DFT code", "energy_above_hull_meV_per_atom": 0, "magnetic_order": "none"}, "notes_on_the_results": {"notes": ["By its imaginary polar vibration the perfect crystal would distort at 0 K, and these numbers are for the undistorted form.", "VASP then ran HSE06 on three of the defect's structures and on the perfect cell, with the atoms held. Those are the states that were stable in r²SCAN or might become so, and the hybrid hasn't tested any other charge. The valence-band top is the perfect cell's highest level, moved by HSE06's own step from its k-point to the true top, and the gap of 1.2 eV is HSE06's by our DFT code. These values leave out spin–orbit coupling, which narrows the ground state's gap by 0.06 eV. The step from the perfect cell's highest filled level to the valence-band top is 0.39 eV, by two HSE06 runs in our DFT code on r²SCAN's structures: the perfect supercell at its one k-point, and the crystal's own cell on a k-mesh. Having only one k-point shifts that level, usually downwards through the exact exchange, and counting the step from it cancels that error.", "As the Fermi level rises through the gap, the defect's charge goes from +1 to −1. (+1/−1) lies 0.40 eV above the valence-band top and 0.76 eV below the conduction-band bottom. It takes more than one electron at once (negative U), and there the charge 0 lies 0.12 eV higher.", "Counting from the valence-band top, the study from r²SCAN's energies, in the same gap, has (+1/−1) at 0.46 eV. That study's figures are by VASP.", "At a charge of +1, it has 1 O at 1.92 Å and 2 Se at 2.73 Å, where Sb had 1 O at 1.96 Å and 2 Se at 2.83 Å. At a charge of −1, it has 1 O at 1.99 Å and 2 Se at 2.79 Å, where Sb had 1 O at 1.96 Å and 3 Se at 2.83 to 2.94 Å (of which 1 Se is now 3.42 Å away).", "Not every starting structure settled in the search for a distortion that traps a hole at a charge of −1, so a lower state at a charge of 0 may have been missed.", "The remaining notes are on the crystal's structure and ground state.", "The crystal's relaxation began in space group P2_1/c with 18 atoms in the primitive cell, and ended within 0.03 Å of the higher symmetry of space group C2/m.", "Without spin–orbit coupling, a narrow gap in r²SCAN of a compound of Sb, Te, Hg or Tl can be too wide as well as too narrow."]}, "run_times": {"this_property": ["Our DFT code, r²SCAN single point (9 atoms, 48 k-points): 10 s on 4 vCPUs (Intel Xeon).", "Our DFT code, HSE06 single point with band energies (9 atoms, 81 k-points, bands at 6 k-points): 98 s on 16 vCPUs (AMD EPYC).", "Our DFT code, r²SCAN single point with band energies (9 atoms, 108 k-points, bands at 4 k-points): 15 s on 4 vCPUs (Intel Xeon).", "Our DFT code, r²SCAN DFPT Γ-point phonons, permittivity and Born charges with their ground state (9 atoms, 108 k-points, 375-point k-mesh for the density and further k-points of its own for the field's response): 1.9 min on 16 vCPUs (AMD EPYC).", "Our DFT code, r²SCAN DFPT Γ-point phonons with their ground state (9 atoms, 432 k-points): 68 s on 16 vCPUs (AMD EPYC).", "pydefect, finite-size charge corrections, 11 runs: 2 to 5 s each on 4 vCPUs, summing to 41 s.", "Our DFT code, HSE06 single point of the perfect supercell for the step to the valence-band top (54 atoms, 1 k-point): 60 s on 16 vCPUs (Intel Xeon).", "Our DFT code, HSE06 single point with band edges for the step to the valence-band top (9 atoms, 112 k-points): 82 s on 16 vCPUs (Intel Xeon).", "Its runs, timed or not, include those on the perfect crystal, and the semilocal search for the defect's structures."]}}